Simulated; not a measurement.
{"formula": "LaZnAsO", "space_group": "P4/nmm", "property": "point defect", "of": {"defect": "Mg on La's site"}, "method": {"name": "HSE06 supercell at one k-point, with the atoms held where r²SCAN left them after a search in PBEsol, and corrected for its size", "program": "VASP 6.6.1, with our DFT code for the band gap and the permittivities, and pydefect 0.10.1 for the correction", "known_error": "Only two deep acceptors' levels were checked, which were 0.06 and 0.13 eV deeper than measured."}, "notes": ["Charges from +1 to −1 were calculated, in a supercell of 64 atoms whose images lie 11.6 Å apart. There, at one mean-value k-point, away from Γ, VASP relaxed seven defect structures with PBEsol, and then, with r²SCAN, the best at each charge that the defect held. A relaxation stops, often at its first step in the second functional, once it is predicted to gain under 4 meV more in the first or 8 meV in the second, and that gain is counted. One that runs out of steps may have up to 50 meV left. The size correction (after Kumagai and Oba) uses a static permittivity of 20 to 26 by axis.", "Only the nearest neighbours are listed, so longer bonds may be left out.", "A shallow level's depth isn't the hybrid's own, since the model takes its mass and permittivity from the study in r²SCAN."], "caution": "Some of these results are doubtful; see the notes after them.", "structure": {"origin_choice": 2, "cell": {"a": 4.09, "c": 9.109}, "sites": [["La", "2c", 0.25, 0.25, 0.3662], ["Zn", "2a", 0.75, 0.25, 0], ["As", "2c", 0.25, 0.25, 0.8314], ["O", "2b", 0.75, 0.25, 0.5]], "relaxed_in": "r²SCAN", "starting_structure": "a calculated one from the Materials Project"}, "values": {"host_band_gap_eV": 1.31, "stable_charges": [0, -1], "transition_levels": [{"charges": "0/-1", "above_valence_band_eV": 0.01, "below_conduction_band_eV": 1.29, "kind": "shallow acceptor"}]}, "ground_state": {"method": "r²SCAN", "program": "our DFT code", "energy_above_hull_meV_per_atom": 0, "magnetic_order": "none"}, "notes_on_the_results": {"notes": ["VASP then ran HSE06 on two of the defect's structures and on the perfect cell, with the atoms held. Those are the states that were stable in r²SCAN or might become so, and the hybrid hasn't tested any other charge. The valence-band top is the perfect cell's highest level, moved by r²SCAN's step from its k-point to the true top, and the gap of 1.3 eV is HSE06's by our DFT code.", "As the Fermi level rises through the gap, the defect's charge goes from 0 to −1. (0/−1) is shallow: no deeper state of its hole was found, and a hydrogen-like model with a calculated band mass of 0.64 free-electron masses binds it by roughly 0.015 eV. No positive state was found to be stable in the gap.", "Counting from the valence-band top, the study from r²SCAN's energies, in the same gap, has (0/−1) shallow, about 0.015 eV from the valence-band top by a hydrogen-like model.", "At a charge of −1, it has 4 O at 2.05 Å, where La had 4 O at 2.38 Å, and lies 0.9 Å off the site.", "In HSE06 some of the charge is in a band at a charge of 0, so that state is left out.", "These further numbers aren't settled. A state at a charge of 0 isn't counted, since some of the charge is in a band. If it is counted, then by HSE06's own states, at 0 and −1, (0/−1) lies 0.14 eV above the valence-band top. The energy of so spread a hole depends on the cell. At its one k-point, the perfect crystal's highest filled level lies 0.09 eV below the valence-band top, and the hole gains up to 0.11 eV by exchange with itself.", "The remaining notes are on the crystal's structure and ground state.", "At its size, the gap in r²SCAN is typically 20 to 40% too narrow, by our tests, and can be under half the real one."]}, "run_times": {"this_property": ["Our DFT code, r²SCAN single point (8 atoms, 64 k-points): 7 s on 4 vCPUs (AMD EPYC).", "Our DFT code, HSE06 single point with band energies (8 atoms, 147 k-points, bands at 3 k-points): 74 s on 16 vCPUs (AMD EPYC).", "Our DFT code, r²SCAN single point with band energies (8 atoms, 128 k-points, bands at 4 k-points): 8 s on 4 vCPUs (AMD EPYC).", "Our DFT code, r²SCAN DFPT Γ-point phonons, permittivity and Born charges with their ground state (8 atoms, 144 k-points, 1,152-point k-mesh for the density and further k-points of its own for the field's response): 57 s on 16 vCPUs (AMD EPYC).", "pydefect, finite-size charge corrections, 7 runs: 2 to 3 s each on 4 vCPUs (AMD EPYC), summing to 15 s.", "Its runs, timed or not, include those on the perfect crystal, and the semilocal search for the defect's structures."]}}